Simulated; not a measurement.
{"formula": "CuScS2", "space_group": "P3m1", "property": "point defect", "of": {"defect": "S vacancy", "site": ["S", "1c", "2/3", "1/3", 0.1401]}, "method": {"name": "DD-RSH-CAM supercell at one k-point, with the atoms held where r²SCAN left them after a search in PBEsol, and corrected for its size", "program": "VASP 6.6.1, with our DFT code for the band gap and the permittivities, and pydefect 0.10.1 for the correction", "known_error": "Seven anion vacancies' levels were 0.2 eV from measured ones on average."}, "notes": ["The remaining notes are on the crystal's structure and ground state.", "r²SCAN puts Cu's and Ag's filled d levels too high, so such a compound's gap is typically 0.6 to 1.1 eV too narrow, and can close."], "caution": "Some of these results are doubtful; see the notes after them.", "structure": {"cell": {"a": 3.735, "c": 5.997}, "sites": [["Cu", "1a", 0, 0, 0], ["Sc", "1b", "1/3", "2/3", 0.3989], ["S", "1a", 0, 0, 0.6232], ["S", "1c", "2/3", "1/3", 0.1401]], "relaxed_in": "r²SCAN", "starting_structure": "a measured one from the Crystallography Open Database"}, "values": {"host_band_gap_eV": 2.27, "stable_charges": [2, 0], "further_charges_may_be_stable": true, "transition_levels": [{"charges": "+2/0", "above_valence_band_eV": 0.8, "below_conduction_band_eV": 1.47}]}, "ground_state": {"method": "r²SCAN", "program": "our DFT code", "energy_above_hull_meV_per_atom": 0, "magnetic_order": "none"}, "notes_on_the_results": {"notes": ["Charges from +2 to 0 were calculated, in a supercell of 48 atoms whose images lie 9.6 Å apart. There, at one mean-value k-point, away from Γ, VASP relaxed seven defect structures with PBEsol, and then, with r²SCAN, the best at each charge that the defect held. A relaxation stops, often at its first step in the second functional, once it is predicted to gain under 4 meV more in the first or 8 meV in the second, and that gain is counted. One that runs out of steps may have up to 50 meV left. The size correction (after Kumagai and Oba) uses a static permittivity of 12 to 21 by axis. Of two sites it is on the one that is lowest at a charge of +2, by 0.13 eV in PBEsol. Its other charges were started only there, and on another site its levels may differ.", "VASP then ran DD-RSH-CAM on three of the defect's structures and on the perfect cell, with the atoms held. Those are the states that were stable in r²SCAN or might become so, and the hybrid hasn't tested any other charge. The valence-band top is the perfect cell's highest level, moved by r²SCAN's step from its k-point to the true top, and the gap of 2.3 eV is DD-RSH-CAM's by our DFT code. DD-RSH-CAM's share of exact exchange falls from 100% at short range to 11% at long range, which is the inverse of the crystal's electronic permittivity, and is half way between at 0.4 Å. In our tests DD-RSH-CAM gives Cu₂O its measured gap, but makes those of CuCl, CuBr and CuI 0.5 to 0.8 eV too wide.", "As the Fermi level rises through the gap, the defect's charge goes from +2 to 0. (+2/0) lies 0.80 eV above the valence-band top and 1.47 eV below the conduction-band bottom. It takes more than one electron at once (negative U), and there the charge +1 lies 0.45 eV higher. No negative state was found to be stable in the gap.", "Counting from the valence-band top, the study from r²SCAN's energies, in HSE06's gap of 1.9 eV, has (+2/0) at 0.66 eV. That puts (+2/0) 1.23 eV below HSE06's conduction-band bottom.", "At a charge of +2, its 3 nearest Cu (at first 2.31 Å away) move about 0.8 Å outwards, and its 3 nearest Sc (at first 2.66 Å away) move about 0.3 Å outwards. At a charge of 0, its 3 nearest Cu (at first 2.31 Å away) move about 0.65 Å inwards, and its 3 nearest Sc (at first 2.66 Å away) move about 0.05 Å outwards.", "No run was made at a negative charge, since the search stops where PBEsol shows no level of the defect's own for more electrons, so such a state isn't ruled out."]}, "run_times": {"this_property": ["Our DFT code, r²SCAN DFPT permittivity and Born charges with their ground state (4 atoms, 243 k-points, further k-points of its own for the field's response): 18 s on 4 vCPUs (AMD EPYC).", "Our DFT code, RPA@r²SCAN dielectric matrix at one q-point with its ground state (4 atoms, 9 k-points, 650 empty bands, 150 eV screening cutoff): 8 s on 4 vCPUs (AMD EPYC).", "Our DFT code, DD-RSH-CAM single point (4 atoms, 243 k-points): 18 s on 16 vCPUs (AMD EPYC).", "Our DFT code, DD-RSH-CAM's screened stand-in single point with band energies (4 atoms, 243 k-points, bands at 2 k-points): 53 s on 16 vCPUs (AMD EPYC).", "Our DFT code, r²SCAN single point (4 atoms, 144 k-points): 5 s on 4 vCPUs (AMD EPYC).", "Our DFT code, HSE06 single point with band energies (4 atoms, 243 k-points, bands at 2 k-points): 26 s on 16 vCPUs (AMD EPYC).", "Our DFT code, r²SCAN single point with band energies (4 atoms, 288 k-points, bands at 4 k-points): 6 s on 4 vCPUs (AMD EPYC).", "Our DFT code, r²SCAN DFPT Γ-point phonons, permittivity and Born charges with their ground state (4 atoms, 243 k-points, further k-points of its own for the field's response): 38 s on 4 vCPUs (AMD EPYC).", "pydefect, finite-size charge corrections, 9 runs: 2 to 3 s each on 4 vCPUs (AMD EPYC), summing to 24 s.", "Its runs, timed or not, include those on the perfect crystal, and the semilocal search for the defect's structures."]}}